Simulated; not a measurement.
{"formula": "YRhGe2", "space_group": "R-3m", "property": "plasma frequency and Fermi velocity", "method": {"name": "r²SCAN", "program": "The DFT code and BoltzTraP2 26.3.1", "known_error": "In our tests on 28 metals, its plasma frequencies missed the measured ones by 13% in the median and were mostly too high, most of all in the magnets Fe and FeSn, at 1.7 and 2.6 times the measured."}, "notes": ["BoltzTraP2 interpolated the bands from 299 irreducible k-points. The sums over the Fermi surface are at 300 K, without spin–orbit coupling. The plasma frequency is Drude's, unscreened. All electrons are taken to have one mean free path λ, which isn't calculated. Correlations that make electrons heavier are left out."], "caution": "The crystal's structure or ground state is in some doubt; see the notes after the results.", "structure": {"cell": {"a": 4.152, "c": 14.939}, "sites": [["Y", "3a", 0, 0, 0], ["Rh", "3b", 0, 0, 0.5], ["Ge", "6c", 0, 0, 0.2199]], "relaxed_in": "r²SCAN", "starting_structure": "a calculated one from the Alexandria database"}, "values": {"plasma_frequency_eV": 4.62, "rms_fermi_velocity_1e5_m_per_s": 6.04, "resistivity_times_mean_free_path_1e-16_ohm_m2": 14.6, "lowest_plasma_frequency_eV": 4.07, "highest_plasma_frequency_eV": 4.87, "resistivity_times_mean_free_path_along_best_axis_1e-16_ohm_m2": 13.3, "resistivity_times_mean_free_path_along_worst_axis_1e-16_ohm_m2": 18.2}, "ground_state": {"method": "r²SCAN", "program": "dft", "energy_above_hull_meV_per_atom": 76, "magnetic_order": "none"}, "notes_on_the_results": {"notes": ["The plasma frequency is 4.87 eV in the ab plane and 4.07 along c, with a root mean square of 4.62. On their own k-mesh, these sums have 0.42 states per eV and atom at the Fermi level.", "The resistivity times λ is 13.3 × 10⁻¹⁶ Ω m² in the ab plane and 18.2 along c, with a harmonic mean of 14.6.", "The remaining notes are on the crystal's structure and ground state.", "The crystal lies 76 meV per atom above another structure of this formula, one built by analogy with a form of YIrGe₂, in space group Immm."]}, "run_times": {"this_property": ["r²SCAN single point with band energies, 3 runs (4 atoms, 675 k-points): from 11 s (bands at 146 k-points) to 15 s (bands at 299 k-points) on 4 vCPUs (Intel Xeon), summing to 40 s.", "BoltzTraP2, band interpolation and Boltzmann transport, 2 runs (4 atoms, 4 bands): 8 s (146 irreducible k-points) and 9 s (299 irreducible k-points) on 4 vCPUs (AMD EPYC).", "Together these used 3.8 vCPU-minutes."]}}